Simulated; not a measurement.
{"formula": "LaAu4As", "space_group": "F-43m", "property": "electric field gradients and quadrupole couplings", "method": {"name": "r²SCAN", "program": "dft", "known_error": "These runs use's own PAW data, which differ from the ground state's."}, "notes": ["The gradients are for atoms at rest. Vzz is the tensor's principal value of largest size. A coupling is the size of eQVzz/h, for the isotope's tabulated quadrupole moment Q (Stone, IAEA, INDC(NDS)-0833, 2021).", "Spin–orbit coupling is left out, which can move the gradients at and beside Au. In our tests it moved some heavy elements' by next to nothing, and Bi's in Bi₂Se₃ by over half."], "caution": "The crystal's structure or ground state is in some doubt; see the notes after the results.", "values": {"sites": {"La": {"Vzz_1e21_V_per_m2": 0.0}, "Au": {"Vzz_1e21_V_per_m2": -26.1, "asymmetry": 0.0, "Vzz_axis": "along ⟨111⟩", "isotope": "197Au", "quadrupole_coupling_size_MHz": 345, "highest_NQR_line_MHz": 173}, "As": {"Vzz_1e21_V_per_m2": 0.0}}}, "structure": {"cell": {"a": 7.942}, "sites": [["La", "4a", 0, 0, 0], ["Au", "16e", 0.6247, 0.6247, 0.6247], ["As", "4c", 0.25, 0.25, 0.25]], "relaxed_in": "r²SCAN", "starting_structure": "a calculated one from the Alexandria database"}, "ground_state": {"method": "r²SCAN", "program": "dft", "energy_above_hull_meV_per_atom": 145, "magnetic_order": "none"}, "notes_on_the_results": {"notes": ["Among the atoms of Au, Vzz lies along 4 different directions.", "By Löwdin's projections in the DFT code, Au's d orbitals hold 9.68 electrons, and dxy + dx²−y² − (dxz + dyz)/2 − dz² is +0.01, with z along the axis of Vzz. These counts move charge from anions to cations, so they compare only between sites with like neighbours, and to about 0.03 electron. A positive imbalance makes Vzz more positive, but uneven p orbitals, which aren't counted, often outweigh it.", "The gradient at Au is less sure than the known error says. Those of linear gold(I) were 11 to 38% too small, and those of square-planar gold(III) up to 1.9 mm/s off, most of all where the measured one is near zero.", "The remaining notes are on the crystal's structure and ground state.", "The ground state's bands, in r²SCAN, touch or overlap only slightly, and that functional can close a real gap."]}, "run_times": {"this_property": ["r²SCAN single point with electric field gradients (6 atoms, 15×15×15 k-mesh): 72 s on 4 vCPUs (Intel Xeon).", "r²SCAN single point with electric field gradients on a coarser k-mesh as a check (6 atoms, 12×12×12 k-mesh): 29 s on 4 vCPUs (Intel Xeon).", "r²SCAN single point (6 atoms, 9×9×9 k-mesh): 16 s on 4 vCPUs (Intel Xeon).", "Together these used 7.8 vCPU-minutes."]}}